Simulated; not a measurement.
{"formula": "LaCoN", "space_group": "P4_2/mmc", "property": "magnetic ground state among collinear orders", "method": {"name": "r²SCAN", "program": "dft", "known_error": "On metals of V to Ni other than oxides and halides in our tests, it told rightly whether a magnet has a net moment or is an antiferromagnet in 82 of 96, made strong magnets' net moments 14% too large on average, and gave moments to 13 of 22 that have no magnetic order. Its competing phases and elements may have used any of our builds. Put on one zero, their energies agreed within 0.13 meV per atom in nine of ten, but about one magnetic run in fifty ended in another state."}, "notes": ["The moments are spins alone, and a site's is that within a sphere whose radius is about 0.4 of its atom's shortest bond.", "Plain r²SCAN's moments in the antiferromagnetic metals that we tested were about right where the measured ones are large, but 1 to 2 μB too high where those are about 2 μB or less. Plain r²SCAN also gives moments, small or large, to many metals that have no magnetic order.", "r²SCAN puts the magnetic metals Cr, Fe and Co too low in energy beside many of their compounds, so this crystal's energy above the hull may be too high."], "caution": "Some of these results are doubtful; see the notes after them.", "values": {"magnetic_order": "antiferromagnetic", "kind_of_order_is_decided_in_this_method": true, "net_moment_μB_per_formula_unit": 0.0, "site_moments_μB": {"La": [0.08, -0.08, 0.0], "Co": [1.41, -1.41], "N": [0.14, -0.14]}, "list_of_orders": [{"order": "the ground state's order (spins opposed in none of the bridged Co–Co pairs at 3.66 Å, none of the other Co–Co pairs at 3.66 Å and half of the Co–Co pairs at 3.71 Å)", "energy_meV_per_magnetic_atom": -7.2}, {"order": "parallel spins", "energy_meV_per_magnetic_atom": 0}, {"order": "spins opposed in none of the bridged Co–Co pairs at 3.66 Å, none of the other Co–Co pairs at 3.66 Å and all of the Co–Co pairs at 3.71 Å", "energy_meV_per_magnetic_atom": 22}, {"order": "spins opposed in all of the bridged Co–Co pairs at 3.66 Å, all of the other Co–Co pairs at 3.66 Å and none of the Co–Co pairs at 3.71 Å (1.0 μB on Co)", "energy_meV_per_magnetic_atom": 55}]}, "structure": {"cell": {"a": 3.656, "c": 7.468}, "sites": [["La", "2e", 0, 0, 0.25], ["Co", "2b", 0.5, 0.5, 0], ["N", "2c", 0, 0.5, 0]], "relaxed_in": "r²SCAN", "starting_structure": "a calculated one from the Alexandria database"}, "ground_state": {"method": "r²SCAN", "program": "dft", "energy_above_hull_meV_per_atom": 172}, "notes_on_the_results": {"notes": ["By their coarse meshes of k-points, the list's energies can be several meV off.", "Spins are parallel out to 3.66 Å, and opposed in half of the Co–Co pairs at 3.73 Å and in none at 5.17 Å. The spins form (001) layers 3.7 Å apart, two up and two down. The pairs that N bridges at over 140° are Co–N–Co at 3.66 Å (180°), all parallel.", "This is the lowest state found from 16 collinear starts. The list's distances and energies, per Co, are from rougher runs with fewer k-points, on the structure relaxed from parallel spins. With the two compared states relaxed and with the full k-points, this state lies 7.9 meV per Co below parallel spins. The list leaves out further states, from +32 up.", "In its magnetic order, a distortion shifts atoms by up to 0.02 Å, which is averaged out in the structure that is given."]}}